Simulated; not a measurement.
{"formula": "TlNdS2", "space_group": "R-3m", "property": "point defect", "of": {"defect": "Tl on Nd's site"}, "method": {"name": "r²SCAN+rVV10 supercell at one k-point, searched from several starting structures in PBEsol, corrected for its size, and set against HSE06's band edges", "program": "VASP 6.6.1, with our DFT code for the band edges and the permittivity, and pydefect 0.10.1 for the correction"}, "notes": ["Charges from +2 to −2 were calculated, in a supercell of 48 atoms whose images lie 11.4 Å apart. There, at one mean-value k-point, away from Γ, VASP relaxed 16 defect structures with PBEsol, and then, with r²SCAN+rVV10, the best at each charge that the defect held. A relaxation stops, often at its first step in the second functional, once it is predicted to gain under 4 meV more in the first or 8 meV in the second, and that gain is counted. One that runs out of steps may have up to 50 meV left. The size correction (after Kumagai and Oba) uses a static permittivity of 20 to 27 by axis.", "An electron that might trap itself beside it wasn't sought. Only the nearest neighbours are listed, so longer bonds may be left out.", "The remaining notes are on the crystal's structure and ground state.", "Nd is calculated as trivalent, with its 4f electrons held in the core, so their moment and levels are left out. Its PAW file is pslibrary's, regenerated with an added f projector that was set by agreement with VASP.", "The gap in r²SCAN+rVV10 is typically 20 to 30% too narrow, by our tests.", "The ground state's values with spin–orbit coupling are our DFT code's without it, plus the changes that VASP finds in r²SCAN, since our DFT code can't add it with our PAW files that hold 4f electrons in the core."], "caution": "Some of these results are doubtful; see the notes after them.", "values": {"stable_charges": null, "transition_levels": null, "formation_energy_with_fermi_level_at_valence_band_top_eV": null, "formation_energy_with_fermi_level_in_mid_gap_eV": null}, "structure": {"cell": {"a": 4.145, "c": 22.288}, "sites": [["Tl", "3a", 0, 0, 0], ["Nd", "3b", 0, 0, 0.5], ["S", "6c", 0, 0, 0.2358]], "relaxed_in": "r²SCAN+rVV10", "starting_structure": "a calculated one from the Materials Project"}, "ground_state": {"method": "r²SCAN+rVV10", "program": "our DFT code", "energy_above_hull_meV_per_atom": 0, "magnetic_order_without_4f_moments": "none"}, "notes_on_the_results": {"notes": ["The band edges are HSE06's, by our DFT code, 2.2 eV apart. Aligned by the mean electrostatic potential, HSE06's valence-band top lies 0.19 eV below r²SCAN+rVV10's, and its conduction-band bottom 0.20 eV above r²SCAN+rVV10's, whose gap is 1.76 eV with the supercell's settings. These values leave out spin–orbit coupling, which hardly changes the ground state's gap. The 4f electrons of Nd are held in the core, so any band edge, level or trapping that they would bring is left out. Unless it is said below, a deep level stays put while those edges move, so its depth changes by that edge's shift.", "The defect's levels aren't settled, since not every starting structure settled in the search for a distortion that traps a hole there.", "What follows is what came out all the same, and none of it is settled. As the Fermi level rises through the gap, the defect's charge goes from 0 to −2. (0/−2) lies 0.30 eV above the valence-band top and 1.86 eV below the conduction-band bottom. It takes more than one electron at once, but there the charge −1 lies 0.08 eV higher, so near that a negative U isn't shown.", "At a charge of 0, it has 6 S at 2.79 Å, where Nd had 6 S at 2.85 Å. At a charge of −2, it has 6 S at 3.07 to 3.14 Å, where Nd had 6 S at 2.85 Å.", "Formation energy, not settled: −0.83 eV with the Fermi level in mid-gap (0.73 eV at the valence-band top and −2.99 eV at the conduction-band bottom), under the conditions of growth that favour the defect most, with chemical potentials, counted from the elements at 0 K, of −0.52 eV for Tl and −5.76 eV for Nd, in equilibrium with solid Nd₁₀S₁₉ from the Materials Project and solid Tl₂S from the Materials Project. Under the conditions that favour it least, it costs 1.23 eV more. Where the energy is below zero, the defect would form until it had moved the Fermi level.", "At a charge of 0 the defect can capture an electron from the conduction-band bottom, which frees 1.78 eV. Its luminescence isn't settled, since its levels aren't, so these numbers are only for information. The atoms then move, by 4.0 amu^½ Å in mass-weighted distance, and give 0.49 eV to phonons, so the emission peaks at 1.29 eV. Of that relaxation, 0.18 eV is the correction for the cell's size, mostly for the ions' polarisation beyond it. The motion and its forces are only those within the cell. By the forces that set off that motion, the phonons' mean energy is 23 meV, and so the Huang–Rhys factor is 22. That makes the band 0.25 eV wide at half its height in the cold, and 0.39 eV at 300 K. The two states' parabolas cross 0.84 eV up, which is the classical barrier to capture without light. Any error in HSE06's gap passes into these energies. This capture is at the level (0/−1), 0.38 eV above the valence-band top and 1.78 eV below the conduction-band bottom. That isn't among the levels above, since the state at a charge of −1 misses being stable by 0.08 eV where it comes nearest. In that state, with one unpaired electron and 34% of the atoms' spin on one Tl, it has 6 S at 2.96 to 2.99 Å, where Nd had 6 S at 2.85 Å.", "Not every starting structure settled in the search for a distortion that traps a hole at a charge of 0, so a lower state at a charge of +1 may have been missed."], "on_the_method": {"known_error": "This sort of defect wasn't checked systematically, but donors' levels deeper than 0.1 eV were 0.4 eV from measured ones on average, and anion vacancies' 0.6 eV; formation energies were 0.5 eV off for Schottky and Frenkel pairs, nearly all in halides, and a like calculation of neutral oxygen vacancies was 0.8 eV off."}}, "run_times": {"this_property": ["Our DFT code, r²SCAN single point, 2 runs (4 atoms): 5 s (100 k-points) and 6 s (392 k-points) on 4 vCPUs (AMD EPYC).", "Our DFT code, r²SCAN single point with band energies, 3 runs (4 atoms): from 6 s (100 k-points, bands at 42 k-points) to 8 s (100 k-points, bands at 68 k-points) on 4 vCPUs (AMD EPYC), summing to 20 s.", "Our DFT code, HSE06 single point with band energies, 2 runs (4 atoms, 100 k-points): 2.1 min (bands at 1 k-point) and 2.5 min (bands at 3 k-points) on 16 vCPUs (AMD EPYC).", "Our DFT code, r²SCAN DFPT Γ-point phonons, permittivity and Born charges with their ground state (4 atoms, 196 k-points, 256-point k-mesh for the field's response in a reduced basis, 1,920-point k-mesh for the sum of the electric susceptibility): 4.1 min on 4 vCPUs (AMD EPYC).", "pydefect, finite-size charge corrections, 19 runs: 2 to 3 s each on 4 vCPUs (AMD EPYC), summing to 39 s.", "Its runs, timed or not, include those on the perfect crystal, and any on an element, but not those behind its hull of competing phases."]}}